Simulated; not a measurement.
{"what": "Modifying a surface, as before an etch: added Cl, on bare NiSi(010), in the setting Pnma, whose b is the shortest axis", "coverage": "1 Cl atom in the cell, which is 0.9 per nm², or 1/4 for each (1×1) cell of the unreconstructed face", "series": "The coverage changes, through 1, 4, 8, 12 and 16 in the cell.", "method": "Plane-wave PAW DFT in our DFT code, with a smooth cutoff centred on 570 eV, a shifted 3×3 mesh, a dipole correction, and Gaussian smearing of 0.2 eV, extrapolated to zero. Slabs and gases were relaxed in r²SCAN+rVV10. RPBE and rev-vdW-DF2 are single points on the r²SCAN+rVV10 structures and lattice, and of those only rev-vdW-DF2 has dispersion. The cell keeps the untreated lattice, so a modified layer can be strained. Energies have no zero-point, thermal or spin–orbit terms, and none is a barrier. Each slab's energy had a search for lower electronic states, spin-polarised ones included. Each gas is the lowest of a few shapes, in each functional's own lowest spin, which needn't be the measured ground state.", "starting_surface": "Ni₄₀Si₄₀, over 112.9 Å². The slab was cut from the bulk crystal, with 5 atomic layers. The lowest 2 are held at the bulk's places. This five-layer slab takes a (1×2) distortion of up to 0.5 Å, which is calculated and not a measured one, and an adsorbate can change it.", "search": "Basin hopping with short anneals, on the learned potentials PET-MAD-XS and PET-MAD-S (1.6), which have no spin, tried 4,596 structures, with the added atoms on the surface, in its bonds and beneath it. The lowest structures with other added elements were also tried here, first on a learned potential. The surface's own atoms could move, but none was added or lost. A structure didn't count if a molecule had come off, if two like added atoms had bonded, if one lay among the held atoms, or if it stood over 6 Å above the starting top. DFT calculated 6 of them and relaxed 2, with PET-MAD-S choosing the optimiser's steps. DFT ranked them without spin, apart from the few that had a search for lower states, and then tried 1 of the others again with spin. The lowest in this cell needn't be the real surface's form, nor one that it can reach.", "known_errors": "This surface's values haven't been checked against measurements. On elemental metals, r²SCAN+rVV10 overbound 14 measured adatoms by a mean 12% of their bonds (0.41 eV), and RPBE erred by 5%. Against nine measured enthalpies of reactions among main-group gases, the bare electronic energies were off by a mean 2% (0.16 eV) in r²SCAN+rVV10, 8% in RPBE, 5% in rev-vdW-DF2 and 2% in HSE06. Against four of tungsten's fluorides, which also lack spin–orbit coupling, r²SCAN+rVV10 overbound by a mean 7% (0.9 eV). Removal energies haven't been checked against measurements, and aren't etch rates. They can jump by several eV between coverages, with how well the hole heals. Of about 1,600 whose remaining atoms another calculation also reached, a fifth were over 10% lower with the rest in its lowest known form. RPBE's removal energies can be far below the others'. In one test each on Si, TiN and HfO₂, relaxing the slabs in RPBE at its own volume raised them by 1, 5 and 19% (up to 0.65 eV), which closed under a fifth of that difference. A second search, twice as hard and from another seed, ended over 0.05 eV a cell above or below the first in 3 of 78 plain overlayers, and in 33 of 76 rebuilt layers. Those 33 differed by a median 3% of the mean reaction energy (0.04 eV), and four by over 10%. On the same structures and one k-point, VASP differed from our DFT code by a mean 0.7% in both 173 reaction energies (0.01 eV) and 100 removal energies (0.03 eV).", "lowest_structure_in_r²SCAN+rVV10": "The added atoms lie on the surface, and break none of its back bonds.", "reaction_energies_eV (negative is downhill)": [{"reaction": "1/2 Cl₂(g) → Cl(surface)", "mean_from_the_starting_surface": {"r²SCAN+rVV10": -2.6, "RPBE": -2.07, "rev-vdW-DF2": -2.34}, "methods_on_its_sign": "they agree"}, {"reaction": "Cl(g) → Cl(surface)", "mean_from_the_starting_surface": {"r²SCAN+rVV10": -3.91, "RPBE": -3.36, "rev-vdW-DF2": -3.75}, "methods_on_its_sign": "they agree"}, {"reaction": "HCl(g) → Cl(surface) + 1/2 H₂(g)", "mean_from_the_starting_surface": {"r²SCAN+rVV10": -1.64, "RPBE": -1.16, "rev-vdW-DF2": -1.47}, "methods_on_its_sign": "they agree"}], "taking_off_an_atom": {"about": "The energy to take one atom of the surface into the gas, alone or with ligands from within 5 Å. PET-MAD-S ranked up to 12 unlike atoms that have enough within that reach, mostly with only their own and the nearest others, and DFT relaxed what the easiest of those left behind. That had no further search, so each value is an upper bound on its reaction's energy in this cell. A lone atom was taken from a modified site. Bonds and moves are net changes, since a like atom can drop into the hole. Only these products were tried.", "from_the_starting_surface": [{"leaves_as": "Ni(g)", "its_unpaired_electrons_in_r²SCAN+rVV10": 2, "energy_eV": {"r²SCAN+rVV10": 5.79, "RPBE": 5.2, "rev-vdW-DF2": 5.89}, "methods_on_the_sign": "they agree", "bonds_cut": {"Ni–Si": 4}, "atoms_tried": 3, "largest_move_of_the_rest_Å": 0.39, "with_the_rest_in_its_lowest_known_form": {"about": "Another calculation reached a lower structure of the remaining atoms, by taking NiO off the surface with added O (1 in the cell). Getting there from this one may take several hops, which weren't calculated.", "energy_eV": {"r²SCAN+rVV10": 5.63, "RPBE": 5.11, "rev-vdW-DF2": 5.75}}}]}, "the_modified_layer": {"about": "All in r²SCAN+rVV10, as means over each group. For the surface's own atoms, two numbers are the values before and after the modification. Bonds are judged by distance. A back bond joins two of the starting surface's atoms, other than H and terminal groups, and counts as broken once it's 25% longer or another atom has gone into it. ICOHP (more negative for a stronger covalent bond, and not a bond energy) and the bond order ICOBI come from our DFT code's own, still provisional projection, and compare only between bonds of the same elements. Bader's charges are left out where their basins are in doubt. Löwdin's depend on the projection, and show only trends.", "added_atoms": [{"atoms": "1 Cl, bonded to 1 Si", "height_over_those_Å": 1.94, "Bader_charge_e": -0.78, "Löwdin_charge_e": -0.23, "Cl–Si": {"length_Å": 2.09, "ICOHP_eV": -6.62, "ICOBI": 0.81}}], "lowest_and_highest_added_atom_over_the_starting_top_Å": [2.07, 2.07], "mean_distance_to_the_nearest_like_added_atom_Å": {"Cl": 10.18}, "the_surface's_atoms": [{"atoms": "1 Si, bonded to 1 Cl of the added atoms", "rise_Å": 0.13, "Bader_charge_e": [0.27, 0.87], "change_of_Löwdin_charge_e": 0.29, "back_bonds_an_atom": {"before": 5.0, "kept": 5.0}, "kept_back_bonds": {"to": "Ni, Si", "length_Å": [2.349, 2.396], "ICOHP_eV": [-2.53, -2.34], "ICOBI": [0.412, 0.365]}}], "broken_back_bonds_in_the_cell": 0}, "levels_eV": {"work_function_before_and_after": {"r²SCAN+rVV10": [4.78, 4.94], "RPBE": [4.55, 4.72], "rev-vdW-DF2": [4.87, 5.04]}, "its_change": {"r²SCAN+rVV10": 0.16, "RPBE": 0.17, "rev-vdW-DF2": 0.17}}, "other_structures": {"others_that_r²SCAN+rVV10_relaxed_to_within_0.01_to_0.2_eV_a_cell": 0}, "structure": {"about": "Relaxed in r²SCAN+rVV10, in Cartesian Å, and without its 32 deepest atoms.", "cell": [[10.179, 0.0, 0.0], [0.0, 11.095, 0.0], [0.0, 0.0, 26.0]], "added": ["Cl 7.05 2.04 10.69"], "others": ["Si 6.67 2.71 8.75", "Si 4.14 11.09 8.62", "Ni 2.43 9.67 8.62", "Ni 7.51 9.64 8.61", "Ni 4.98 4.21 8.59", "Si 1.58 2.78 8.59", "Ni 10.05 4.19 8.58", "Si 9.21 11.07 8.58", "Si 4.27 6.43 8.57", "Si 1.73 7.44 8.57", "Si 6.80 7.42 8.57", "Si 9.34 6.42 8.55", "Ni 5.01 8.92 8.50", "Ni 10.10 8.91 8.50", "Ni 7.53 4.96 8.48", "Ni 2.48 4.94 8.48", "Ni 5.11 1.67 7.29", "Ni 10.17 1.67 7.26", "Ni 2.55 1.10 7.26", "Ni 7.63 1.09 7.20", "Si 8.53 3.29 7.20", "Si 0.96 10.54 7.17", "Si 6.04 10.55 7.16", "Si 3.51 3.30 7.16", "Si 3.42 8.72 6.90", "Si 8.50 8.71 6.90", "Si 0.88 5.17 6.90", "Si 5.97 5.17 6.89", "Ni 2.58 6.61 6.60", "Ni 5.12 7.27 6.60", "Ni 0.03 7.26 6.60", "Ni 7.67 6.62 6.59", "Si 4.17 0.58 5.44", "Si 1.62 2.20 5.43", "Si 9.26 0.57 5.42", "Si 6.70 2.20 5.41", "Ni 7.56 4.38 5.38", "Ni 10.11 3.71 5.38", "Ni 5.03 3.72 5.37", "Ni 2.49 10.16 5.36", "Ni 7.57 10.15 5.36", "Ni 2.47 4.40 5.36", "Ni 10.11 9.47 5.36", "Ni 5.01 9.47 5.35", "Si 9.27 5.83 5.19", "Si 1.64 8.03 5.18", "Si 4.18 5.84 5.18", "Si 6.72 8.04 5.18"]}, "run_times": ["r²SCAN+rVV10 relaxation of the starting surface in our DFT code, with other functionals' single points (80 atoms): 3,146 s on 16 vCPUs (Intel Xeon).", "r²SCAN+rVV10 relaxations of a gas in our DFT code, with other functionals' single points, 5 runs (1 to 2 atoms): 29 to 468 s each on 8 vCPUs (AMD EPYC).", "relaxations with the treatment undone, on the learned potential PET-MAD-S (1.6): 28 s on 32 vCPUs (AMD EPYC 9755).", "r²SCAN+rVV10 relaxations of the surfaces that products leave behind, in our DFT code, with other functionals' single points (79 atoms): 815 s on 32 vCPUs (Intel Xeon).", "basin hopping on the learned potentials PET-MAD-XS and PET-MAD-S (1.6), 2 runs (81 atoms): 677 to 755 s each on 16 vCPUs (AMD EPYC).", "r²SCAN+rVV10 relaxations of a coverage's candidates in our DFT code, with other functionals' single points, 2 runs (81 atoms): 1,059 to 2,673 s each on 32 vCPUs (AMD EPYC, Intel Xeon).", "relaxations with a learned potential, and not DFT (81 atoms): 1 s on one shared H100.", "a look for atoms to remove, on the learned potential PET-MAD-S (1.6): 1 s on 32 vCPUs (AMD EPYC)."]}